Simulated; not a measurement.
{"formula": "Sr4Mg3F14", "space_group": "P-62m", "property": "refractive index and optical absorption", "method": {"name": "r²SCAN by independent particles, moved to HSE06's gap, without excitons, local fields, phonons or spin–orbit coupling", "program": "dft", "known_error": "In our tests on 54 crystals with direct gaps over 1.2 eV, it missed the refractive index measured below the gap by 3% on average, while Abbe numbers were about a quarter too high, and absorption near the edge was often only half the measured."}, "notes": ["The onsets rest on HSE06's gap, which is too narrow in such halides, and leave out excitons, which lower a real edge and so take back part of that error. In our tests on five, that gap lay from 1.5 eV under the measured edge of absorption to 0.3 above it.", "The remaining notes are on the crystal's structure and ground state.", "The gap of a halide in r²SCAN is typically 25 to 35% too narrow, by our tests."], "values": {"refractive_index_at_long_wavelengths": 1.45, "electronic_permittivity": 2.11, "refractive_index_at_589_nm": 1.46, "birefringence_at_long_wavelengths": 0.005, "birefringence_at_589_nm": 0.005, "abbe_number": 110, "onset_of_direct_absorption_at_1_per_μm_eV": 9.28, "onset_above_band_gap_eV": 0.02, "onset_of_direct_absorption_at_10_per_μm_eV": 10.03, "direct_absorption_at_589_nm_per_μm": 0, "efficiency_of_an_ideal_solar_cell_0.5_μm_thick_by_direct_absorption_percent": 0.0}, "structure": {"cell": {"a": 6.674, "c": 7.169}, "sites": [["Sr", "2c", "1/3", "2/3", 0], ["Sr", "2e", 0, 0, 0.2377], ["Mg", "3g", 0.4619, 0, 0.5], ["F", "2d", "1/3", "2/3", 0.5], ["F", "3f", 0.7345, 0, 0], ["F", "3g", 0.7571, 0, 0.5], ["F", "6i", 0.3928, 0, 0.2369]], "relaxed_in": "r²SCAN", "starting_structure": "a guess, made by putting other elements into another crystal's structure, and relaxing or resizing it with learned potentials"}, "ground_state": {"method": "r²SCAN", "program": "dft", "energy_above_hull_meV_per_atom": 25, "magnetic_order": "none"}, "notes_on_the_results": {"notes": ["Every transition is moved up by 1.34 eV, which makes the least direct gap 9.26 eV, as in HSE06. That is also its band gap.", "The transition across r²SCAN's least direct gap, at Γ, is allowed: its Kane energy 2|p|²/m is 4.46 eV, as a mean over polarisations (6.7 across c and 0.00 along c). That is summed over the 2 transitions within about 0.03 eV of the lowest.", "Some polarisation reaches 1 per μm at 9.27 eV, and at 9.42 eV all of them do, a spread of 0.15 eV. By axis, it is first reached at 9.27 eV across c and 9.42 eV along c.", "Up to 16 eV, the mean ε₂, smoothed, has a peak of 2.9 at 13.0 eV."]}, "run_times": {"this_property": ["HSE06 single point with band energies (21 atoms, 3×3×3 k-mesh, bands at 4 k-points): 28 s on 16 vCPUs (AMD EPYC).", "r²SCAN single point with independent-particle optics, 2 runs (21 atoms, 100 k-points): 33 s (1 k-point for the optics, 70 empty bands) and 7.7 min (94 empty bands) on 4 vCPUs (AMD EPYC).", "Together these used 40 vCPU-minutes."]}}